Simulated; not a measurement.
{"formula": "YSc2Zn3", "space_group": "P4/mmm", "property": "optical response and colour of a metal", "method": {"name": "r²SCAN", "program": "dft", "known_error": "In our tests on 21 metals, its reflectance near 633 nm missed the measured one by 4 percentage points in the median, but by 19 to 28 in copper, TiN and AuAl₂, and in an earlier test by 38 in VN."}, "notes": ["The spectrum is that of independent particles, without local fields or spin–orbit coupling. The free electrons' damping isn't calculated, but taken as 0.1 eV. The transitions between bands are smeared by 0.1 eV, and their lifetimes, which would smooth peaks and dips, are left out.", "A reflectance is a flat surface's at normal incidence, and the colour is that of its mirror reflection in daylight. They and ε are means over polarisations. The film is free-standing and has that mean ε, and the sunlight is AM1.5G. The sphere is far smaller than the wavelength, and a value for a range is a mean over photon energy. The dip is the lowest clear local minimum from 390 to 750 nm, and its place is only rough.", "The lowest plasmon is taken as the first energy at which ε₁ rises through zero with an ε₂ under 2, or under 5 if that zero is sharp. The strongest peak of energy loss can lie far higher. Over 8 eV ε₁ often grazes zero, so the plasmon can be many eV wide, and another zero could have counted. Its energy hasn't been tested against measurement."], "structure": {"cell": {"a": 3.408, "c": 10.23}, "sites": [["Y", "1a", 0, 0, 0], ["Sc", "2g", 0, 0, 0.341], ["Zn", "1d", 0.5, 0.5, 0.5], ["Zn", "2h", 0.5, 0.5, 0.1876]], "relaxed_in": "r²SCAN", "starting_structure": "a calculated one from the Alexandria database"}, "values": {"unscreened_plasma_energy_of_free_electrons_eV": 4.23, "least_unscreened_plasma_energy_over_polarisations_eV": 3.76, "polarisation_of_plasmon_and_onset": "across c", "lowest_plasmon_eV": 13.18, "interband_onset_eV": null, "reflectance_percent": {"450 nm": 46, "550 nm": 49, "633 nm": 49, "650 nm": 49}, "permittivity_at_633_nm": {"ε1": 3.2, "ε2": 18}, "dip_in_reflectance": {"wavelength_nm": 450, "reflectance_percent": 46}, "interband_ε2": {"0.5 eV": 14, "0.75 eV": 7.0, "1 eV": 8.0, "1.25 eV": 18, "1.5 eV": 21, "2 eV": 18, "3 eV": 13, "5 eV": 5.9}, "colour_CIELAB": {"L*": 75, "a*": 0, "b*": 3, "C*": 3}, "sunlight_absorbed_by_an_opaque_piece_percent": 48, "daylight_through_a_10_nm_film_percent": 28, "width_of_hyperbolic_range_eV": 0.0, "absorption_of_a_small_sphere_in_water_um2_per_um3": {"400 to 700 nm": 16, "700 to 1350 nm": 6.8}, "mean_interband_ε2_from_800_to_2500_nm": 13}, "ground_state": {"method": "r²SCAN", "program": "dft", "energy_above_hull_meV_per_atom": 10, "magnetic_order": "none"}, "notes_on_the_results": {"notes": ["The free electrons' plasma energy is 4.23 eV (4.4 across c and 3.8 along c). The plasmon is given for light polarised across c, where the crystal conducts best. That polarisation's ε₁ first rises through zero at 0.96 eV, but with an ε₂ of 7.9 that is too damped to count as a plasmon. The lowest zero that is sharp, or has little loss, is the plasmon at 13.18 eV.", "Up to 8 eV, the mean ε₂ of the transitions between bands has local peaks of 21 at 1.5 eV and 10 at 6.0 eV. For light polarised across c, the ε₂ of the transitions between bands is already over 1 at 0.3 eV, the lowest energy that is looked at, so no onset is given. A clear window, in which it stays under 1 just above the plasmon, is looked for only where the plasmon lies under 5 eV.", "Between 0.5 and 5 eV, a small sphere of it in water absorbs with its most prominent peak at 4.96 eV, where its cross-section for each volume is 78 μm² per μm³ and ε is −1.1 + 4.8i for the polarisation that absorbs most. The sphere's plasmon needs ε₁ near −3.5 and a small ε₂.", "From 5.10 eV to 5.51 eV, ε₁ is negative for one polarisation and positive for another, and that is the widest of several such stretches. But to count as hyperbolic it has to be larger in size than ε₂ in both, and no such range is 0.05 eV wide. Within that stretch it comes nearest at 5.19 eV, where ε is −0.82 + 6.4i across c and 0.66 + 4.8i along c."]}, "run_times": {"this_property": ["r²SCAN single point with independent-particle optics (6 atoms, 486 k-points, 86 bands, k·p interpolation between the k-points): 49 s on 4 vCPUs (AMD EPYC)."]}}